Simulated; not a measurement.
{"formula": "Zn3In2S6", "space_group": "P3m1", "property": "relaxed structure and ground state", "method": {"name": "optB88-vdW", "program": "VASP 6.6.1", "in_general": "The crystal is relaxed with density functional theory in VASP, a plane-wave PAW code, using optB88-vdW, a nonlocal van der Waals functional, with spin. DFT starts from a learned potential's guess (PET-MAD or PET-OMat) where that lies near the starting structure, and from the starting structure too where the guess goes far. A few collinear magnetic orders are tried wherever a moment survives, and the relaxation keeps the starting symmetry unless such an order lowers it. All this is at 0 K, for perfectly ordered crystals, without zero-point energy, spin–orbit coupling or a Hubbard U. VASP gives the energies, forces and stresses, and our own optimiser moves the atoms and the cell, with the stress corrected for the finite cutoff."}, "structure": {"cell": {"a": 3.898, "c": 18.413}, "sites": [["Zn", "1a", 0, 0, 0], ["Zn", "1a", 0, 0, 0.4229], ["Zn", "1b", "1/3", "2/3", 0.5907], ["In", "1b", "1/3", "2/3", 0.1845], ["In", "1c", "2/3", "1/3", 0.7965], ["S", "1a", 0, 0, 0.2413], ["S", "1a", 0, 0, 0.5566], ["S", "1a", 0, 0, 0.8767], ["S", "1b", "1/3", "2/3", 0.0461], ["S", "1b", "1/3", "2/3", 0.385], ["S", "1b", "1/3", "2/3", 0.724]], "relaxed_in": "optB88-vdW", "starting_structure": "a calculated one from the Materials Project", "before_relaxation": {"space_group": "P3m1", "cell": {"a": 3.906, "c": 18.784}, "sites": [["Zn", "1a", 0, 0, 0], ["Zn", "1a", 0, 0, 0.4266], ["Zn", "1b", "1/3", "2/3", 0.5981], ["In", "1b", "1/3", "2/3", 0.1764], ["In", "1c", "2/3", "1/3", 0.8028], ["S", "1a", 0, 0, 0.2313], ["S", "1a", 0, 0, 0.5636], ["S", "1a", 0, 0, 0.8804], ["S", "1b", "1/3", "2/3", 0.0429], ["S", "1b", "1/3", "2/3", 0.3894], ["S", "1b", "1/3", "2/3", 0.7323]]}}, "values": {"volume_Å3_per_atom": 22.03, "density_g_per_cm3": 4.24, "formation_energy_eV_per_atom": -0.705, "band_gap_eV": 0.0, "magnetic_order": "none"}, "notes_on_the_results": {"notes": ["Relaxed Zn₃In₂S₆: space group P3m1, 11 atoms in the primitive cell, 22.03 Å³ per atom, 4.24 g/cm³", "Neighbours: Zn1, Zn2 and Zn3 have 4 S at 2.27 to 2.46 Å [ZnS₄ tetrahedron, angles 106 to 113°]. In1 has 4 S (3 at 2.48 and 1 at 2.55 Å) [InS₄ tetrahedron, angles 103 to 115°]. In2 has 6 S (3 at 2.62 and 3 at 2.69 Å) [InS₆ octahedron, angles 85 to 96°]. S1 has 3 In at 2.48 Å. S2 has 4 Zn (3 at 2.34 and 1 at 2.46 Å). S3 and S6 have 1 Zn at 2.27 to 2.45 Å and 3 In at 2.62 to 2.69 Å. S4 has 3 Zn at 2.41 Å and 1 In at 2.55 Å. S5 has 3 Zn at 2.36 Å. The shortest Zn–Zn distance is 3.82 Å and In–In 3.90 Å.", "The strongest bonds, judged by their lengths, form layers, and the shortest contact between those is Zn–S at 3.34 Å.", "DFT ends in this structure both from the starting structure and from a learned potential's guess.", "Formation energy: −0.705 eV per atom, from hcp Zn (space group P6_3/mmc), tetragonal In (space group I4/mmm) and orthorhombic S₈ (space group Fddd).", "Magnetism: no moments. No lower state came from starting with parallel spins.", "Band gap (optB88-vdW): none, or under 0.05 eV, as the valence and conduction bands touch or nearly do. The density of states at the Fermi level, averaged over about 0.1 eV, is under 0.02 per eV per atom."]}, "run_times": {"this_calculation": ["VASP, optB88-vdW single point, 4 runs (11 atoms, light settings): from 47 s (25 k-points, spin-polarised) to 2.4 min (144 k-points, spin-polarised) on 16 vCPUs, summing to 5.0 min.", "The learned potential PET-OMat, finite-difference Hessian to precondition DFT's relaxation, 3 runs (11 atoms): 7 to 10 s each on 4 vCPUs (AMD EPYC), summing to 26 s.", "VASP, optB88-vdW relaxation, 3 runs (11 atoms): from 3.1 min (36 k-points, 5 steps) to 4.7 min (144 k-points, 4 steps) on 16 vCPUs (AMD EPYC), summing to 12 min.", "VASP, optB88-vdW single point with band energies (11 atoms, 225 k-points, bands at 276 k-points): 6.4 min on 16 vCPUs (Intel Xeon).", "Together these used 6.3 vCPU-hours."]}}